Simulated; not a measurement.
{"formula": "Mn(BF4)2", "space_group": "Pnma", "property": "Bader charges", "method": {"name": "r²SCAN+U (U = 1.7 eV on Mn), with Bader's analysis of the density", "program": "our DFT code", "known_error": "In our tests on over 100 crystals, our DFT code's and VASP's mean charges of an element differed by 0.01 e in the median, and by about 0.3 e at most, in perchlorates, where our DFT code's match a calculation with all the electrons."}, "notes": ["A Bader charge is not an oxidation state: in a salt it's usually smaller, and in an alloy it also counts how the atoms share the space.", "Our own script averages the atoms' charges, and gives any maximum of the density on a bond between two like atoms of a non-metal or metalloid to those atoms.", "The remaining notes are on the crystal's structure and ground state.", "In our tests on five chlorides and bromides, the gap in r²SCAN with a U was up to 1.5 eV too narrow. We have tested no fluoride, whose gap may be several eV too narrow.", "r²SCAN+U can choose the wrong magnetic order, or give one to a crystal that really has none."], "caution": "The crystal's structure or ground state is in some doubt; see the notes after the results.", "values": {"mean_charges_e": {"Mn": 1.75, "B": 2.53, "F": -0.85}, "mean_basin_volumes_Å3": {"Mn": 10.0, "B": 1.0, "F": 14.1}}, "structure": {"cell": {"a": 8.531, "b": 5.458, "c": 10.835}, "sites": [["Mn", "4c", 0.2464, 0.25, 0.1078], ["B", "4c", 0.1495, 0.25, 0.4097], ["B", "4c", 0.5002, 0.25, 0.6563], ["F", "4c", 0.0648, 0.25, 0.9634], ["F", "4c", 0.1118, 0.25, 0.7542], ["F", "4c", 0.2616, 0.25, 0.3154], ["F", "4c", 0.4977, 0.25, 0.1407], ["F", "8d", 0.0971, 0.5409, 0.1672], ["F", "8d", 0.1682, 0.0398, 0.4824]], "relaxed_in": "r²SCAN+U (U = 1.7 eV on Mn)", "starting_structure": "a measured one from the Crystallography Open Database"}, "ground_state": {"method": "r²SCAN+U", "program": "our DFT code", "energy_above_hull_meV_per_atom": 0, "magnetic_order": "antiferromagnetic", "kind_of_order_is_decided_in_this_method": false}, "notes_on_the_results": {"notes": ["The remaining notes are on the crystal's structure and ground state.", "The magnetic order is undecided, since the lowest states are too close to rank with confidence.", "The gap depends on the order: in r²SCAN+U and on the same k-points, another state, with a net moment of 2.5 μB per formula unit, has a gap that is 0.05 eV narrower."]}, "run_times": {"this_property": ["Our DFT code, r²SCAN+U single point with Bader charges (44 atoms, 90 k-points, spin-polarised): 1.8 min on 16 vCPUs (AMD EPYC)."]}}